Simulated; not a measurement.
{"formula": "NiNb3S6", "space_group": "P6_322", "property": "relaxed structure and formation energy", "method": {"name": "r²SCAN", "program": "dft", "known_error": "On magnetic metals in our tests, it missed measured formation enthalpies by 0.08 eV per atom and volumes by 2% on average. Its competing phases and elements may have used any of our builds. Put on one zero, their energies agreed within 0.13 meV per atom in nine of ten, but about one magnetic run in fifty ended in another state."}, "notes": ["A learned potential took the relaxation's first steps, and DFT finished it. No distortion of lower symmetry was looked for, except any that an order of spins or orbitals brings, so the crystal may be unstable against one.", "The hull is built from a list of measured and predicted phases of these elements, in the same method. Most of those were relaxed by a learned potential and then loosely by DFT, which in a few left the potential's cell as it was.", "In our tests the cohesive energies of 22 transition metals missed by 0.4 eV per atom on average, and a compound carries its elements' errors in proportion.", "The states at the Fermi level are averaged over about 0.1 eV.", "A label such as Nb1 counts that element's sites, in the structure's order.", "The formation energy is relative to ferromagnetic fcc Ni, bcc Nb and orthorhombic S₈.", "Our list of phases has no other structure of this formula, so none was compared.", "Without a U, r²SCAN can turn an insulating sulfide or selenide with moments into a metal, as r²SCAN did GaV₄S₈ in our tests, though most such metals had no gap in HSE06 either.", "r²SCAN can give a metal moments that are too large, or that the real one lacks, and can choose the wrong order."], "values": {"formation_energy_eV_per_atom": -1.191, "energy_above_hull_meV_per_atom": 0, "cohesive_energy_eV_per_atom": 5.36, "band_gap_eV": 0.0, "states_at_fermi_level_per_eV_per_atom": 0.37, "unenhanced_sommerfeld_coefficient_mJ_per_K2_per_mol_of_atoms": 0.86, "density_g_per_cm3": 5.04, "volume_Å3_per_atom": 17.45, "magnetic_order": "antiferromagnetic", "kind_of_order_is_decided_in_this_method": true, "net_moment_μB_per_formula_unit": 0.0, "dimensions_of_bonding": 3, "is_polar": false, "nearest_neighbours_Å": {"Ni–S": 2.4, "Nb–S": 2.47}, "neighbours": {"Ni": "6 S at 2.40 Å and 2 Nb at 3.03 Å [NiS₆ octahedron]", "Nb1": "6 S at 2.48 Å and 6 Nb at 3.35 Å [NbS₆ trigonal prism]", "Nb2": "6 S (3 at 2.47 and 3 at 2.50 Å), 1 Ni at 3.03 Å and 6 Nb at 3.35 Å [NbS₆ trigonal prism]", "S": "1 Ni at 2.40 Å and 3 Nb (1 at 2.47, 1 at 2.48 and 1 at 2.50 Å)"}, "lowest_mixture_of_other_formulas": [{"formula": "NiNb4S8", "space_group": "P6_3/mmc", "share_of_atoms": 0.65, "formation_energy_eV_per_atom": -1.204, "structure_is_from": "the Materials Project"}, {"formula": "Nb2NiS4", "space_group": "Pnnm", "share_of_atoms": 0.35, "formation_energy_eV_per_atom": -1.141, "structure_is_by_analogy": true}], "energy_above_that_mixture_meV_per_atom": -9}, "measured": ["Measured at an unlisted temperature: a = 5.768 Å and c = 11.886 Å (Anzenhofer et al., Journal of Physics and Chemistry of Solids, 1970; COD 9011967). The relaxed volume is 1.9% larger. In the measured cell, the relaxed fractional coordinates put every atom within 0.03 Å of its measured place.", "The measured magnetic order is antiferromagnetic, at low temperature (quoted by Battaglia et al., arXiv:cond-mat/0611215, 2006).", "The measured Néel temperature is 95 K, by resistivity and magnetic susceptibility, on a single crystal (Utsumi Boucher et al., arXiv:2401.05884, 2024).", "A real order can be non-collinear, or repeat over a longer distance than any of the few arrangements that are calculated.", "Measured: band gap 0 eV (metallic, no gap).", "Measured: density 5.15 g/cm³ (X-ray).", "Measured: volume 17.12 Å³/atom (diffraction)."], "structure": {"cell": {"a": 5.801, "c": 11.974}, "sites": [["Ni", "2c", "1/3", "2/3", 0.25], ["Nb", "2a", 0, 0, 0], ["Nb", "4f", "1/3", "2/3", 0.5032], ["S", "12i", -0.0022, 0.3321, 0.6301]], "relaxed_in": "r²SCAN", "before_relaxation": {"source": "a measured one from the Crystallography Open Database", "space_group": "P6_322", "cell": {"a": 5.768, "c": 11.886}, "sites": [["Ni", "2c", "1/3", "2/3", 0.25], ["Nb", "2a", 0, 0, 0], ["Nb", "4f", "1/3", "2/3", 0.5021], ["S", "12i", 0.001, 0.3326, 0.6313]]}}, "notes_on_the_results": {"notes": ["Through its 6 S, Ni shares faces with 2 Nb, and corners with 12 Nb. Through its 6 S, Nb1 shares edges with 6 Nb, and corners with 6 Ni. Through its 6 S, Nb2 shares a face with 1 Ni, edges with 6 Nb, and corners with 3 Ni.", "The relaxed crystal is itself among the listed phases, one from the Materials Project, and the Materials Project or the COD lists a sample in its space group."]}, "run_times": {"relaxation_and_ground_state": ["r²SCAN single point, 3 runs (20 atoms): from 20 s (32 k-points, spin-polarised) to 22 s (75 k-points, spin-polarised, light settings) on 4 vCPUs (AMD EPYC), summing to 63 s.", "r²SCAN single point, 13 runs (spin-polarised): from 9 s (20 atoms, 75 k-points, light settings) to 3.5 min (40 atoms, 250 k-points) on 16 vCPUs (AMD EPYC), summing to 10 min.", "r²SCAN relaxation, 4 runs (spin-polarised): from 38 s (20 atoms, 288 k-points, 3 steps) to 92 s (40 atoms, 60 k-points, 4 steps) on 16 vCPUs (AMD EPYC), summing to 3.7 min.", "r²SCAN single point with band energies (40 atoms, 250 k-points, bands at 87 k-points, spin-polarised): 5.1 min on 16 vCPUs (AMD EPYC).", "Together these used 5.2 vCPU-hours."]}}